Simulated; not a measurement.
{"formula": "Y2VRu5Si2", "space_group": "P4/mbm", "property": "electric field gradients and quadrupole couplings", "method": {"name": "r²SCAN", "program": "dft", "known_error": "In our tests on 74 crystals, 83 quadrupole couplings of various elements lay typically 10% from the measured ones, and within 25% four times in five, though small ones can be far off."}, "notes": ["The gradients are for atoms at rest. Vzz is the tensor's principal value of largest size. A coupling is the size of eQVzz/h, for the isotope's tabulated quadrupole moment Q (Stone, IAEA, INDC(NDS)-0833, 2021). A site's number counts its element's sites in the structure's order."], "caution": "Some of these results are doubtful; see the notes after them.", "structure": {"cell": {"a": 9.929, "c": 3.17}, "sites": [["Y", "4g", 0.173, 0.673, 0], ["V", "2a", 0, 0, 0], ["Ru", "2c", 0, 0.5, 0.5], ["Ru", "8j", 0.0663, 0.2035, 0.5], ["Si", "4g", 0.3724, 0.8724, 0]], "relaxed_in": "r²SCAN", "starting_structure": "a guess, made by putting other elements into a known structure and scaling its cell"}, "values": {"sites": {"Y": {"Vzz_1e21_V_per_m2": 10.1, "asymmetry": 0.64}, "V": {"Vzz_1e21_V_per_m2": -0.23, "asymmetry": 0.0, "Vzz_axis": "along c", "isotope": "51V", "quadrupole_coupling_size_MHz": 0.29, "highest_NQR_line_MHz": 0.062}, "Ru1": {"Vzz_1e21_V_per_m2": 6.21, "asymmetry": 0.52, "isotope": "101Ru", "quadrupole_coupling_size_MHz": 69.0, "highest_NQR_line_MHz": 19.8}, "Ru2": {"Vzz_1e21_V_per_m2": -3.61, "asymmetry": 0.45, "isotope": "101Ru", "quadrupole_coupling_size_MHz": 40.2, "highest_NQR_line_MHz": 11.6}, "Si": {"Vzz_1e21_V_per_m2": 0.6, "asymmetry": 0.27}}}, "ground_state": {"method": "r²SCAN", "program": "dft", "energy_above_hull_meV_per_atom": 8, "magnetic_order": "none"}, "notes_on_the_results": {"notes": ["By Löwdin's projections, V's d orbitals hold 3.68 electrons, and dxy + dx²−y² − (dxz + dyz)/2 − dz² is −0.04, with z along the axis of Vzz. These counts move charge from anions to cations, so they compare only between sites with like neighbours, and to about 0.03 electron. A positive imbalance makes Vzz more positive, but uneven p orbitals, which aren't counted, often outweigh it.", "At Y, Ru1, Ru2 and Si, a coarser mesh of k-points may change the gradient by up to a quarter, or by 0.04 × 10²¹ V/m² where it is small."]}, "run_times": {"this_property": ["r²SCAN single point with electric field gradients, 2 runs (20 atoms): 25 s (288 k-points) and 38 s (600 k-points) on 16 vCPUs (Intel Xeon).", "r²SCAN single point (20 atoms, 288 k-points): 34 s on 16 vCPUs (Intel Xeon).", "Together these used 26 vCPU-minutes."]}}